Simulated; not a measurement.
{"formula": "Rb3Tl2NpSe6", "space_group": "C2/m", "property": "a calculation that gave no result", "of": {"calculation": "a calculation of field gradients", "settings": {"element": "Rb", "spin_orbit": false}}, "method": {"name": "a calculation of field gradients, for the crystal as relaxed in r²SCAN+rVV10", "program": "dft"}, "notes": ["The remaining notes are on the crystal's structure and ground state.", "A partly filled 5f shell has several states in r²SCAN, and a calculation can end in one that is up to 0.1 eV per atom above the lowest, with another gap and another ranking of the magnetic orders.", "The ground state's moments on neptunium are the spins alone, without the orbital moments that spin–orbit coupling brings. The real moments on neptunium, and their order, may be quite different, or they may vanish.", "r²SCAN puts the filled 5f levels of neptunium too high and the empty ones too low, which can close a gap, and then makes its magnetic order unreliable.", "r²SCAN+rVV10 can give a metal moments that are too large, or that the real one lacks, and can choose the wrong order."], "structure": {"cell": {"a": 7.366, "b": 12.77, "c": 8.27, "beta": 107.05}, "sites": [["Rb", "2a", 0, 0, 0], ["Rb", "4g", 0, 0.3262, 0], ["Tl", "4h", 0, 0.165, 0.5], ["Np", "2d", 0, 0.5, 0.5], ["Se", "4i", 0.2489, 0, 0.7036], ["Se", "8j", 0.2268, 0.3397, 0.6988]], "relaxed_in": "r²SCAN+rVV10", "starting_structure": "a calculated one from the Alexandria database"}, "ground_state": {"method": "r²SCAN+rVV10", "program": "dft", "energy_above_hull_meV_per_atom": 79, "magnetic_order": "ferromagnetic", "kind_of_order_is_decided_in_this_method": false}, "notes_on_the_results": {"notes": ["It was stopped before it finished."]}, "run_times": {"this_calculation": ["r²SCAN+rVV10 single point with electric field gradients, with its SCF unconverged (24 atoms, 280 k-points, spin-polarised): 79 min on 16 vCPUs (AMD EPYC).", "r²SCAN+rVV10 single point with electric field gradients, unfinished (24 atoms, 280 k-points, spin-polarised): 5.0 h on 16 vCPUs (Intel Xeon).", "Together these used 101 vCPU-hours."]}}